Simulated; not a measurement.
{"formula": "Y2Pd7Al12", "space_group": "P-6", "property": "electric field gradients and quadrupole couplings", "method": {"name": "r²SCAN", "program": "our DFT code", "known_error": "In our tests on 74 crystals, 83 quadrupole couplings of various elements lay typically 10% from the measured ones, and within 25% four times in five, though small ones can be far off."}, "notes": ["The gradients are for atoms at rest. Vzz is the tensor's principal value of largest size. A coupling is the size of eQVzz/h, for the isotope's tabulated quadrupole moment Q (Stone, IAEA, INDC(NDS)-0833, 2021). A site's number counts its element's sites in the structure's order."], "caution": "Some of these results are doubtful; see the notes after them.", "structure": {"cell": {"a": 9.824, "c": 4.175}, "sites": [["Y", "1a", 0, 0, 0], ["Y", "1d", "1/3", "2/3", 0.5], ["Pd", "1e", "2/3", "1/3", 0], ["Pd", "3j", 0.0199, 0.4631, 0], ["Pd", "3k", 0.2445, 0.2387, 0.5], ["Al", "3j", 0.1545, 0.7675, 0], ["Al", "3j", 0.3733, 0.2034, 0], ["Al", "3k", 0.0151, 0.2815, 0.5], ["Al", "3k", 0.5448, 0.4126, 0.5]], "relaxed_in": "r²SCAN", "starting_structure": "a calculated one from the Alexandria database"}, "values": {"sites": {"Y1": {"Vzz_1e21_V_per_m2": -0.29, "asymmetry": 0.0}, "Y2": {"Vzz_1e21_V_per_m2": -4.53, "asymmetry": 0.0}, "Pd1": {"Vzz_1e21_V_per_m2": null}, "Pd2": {"Vzz_1e21_V_per_m2": 2.96, "asymmetry": 0.65, "isotope": "105Pd", "quadrupole_coupling_size_MHz": 47.2, "highest_NQR_line_MHz": 13.2}, "Pd3": {"Vzz_1e21_V_per_m2": 7.56, "asymmetry": 0.11, "isotope": "105Pd", "quadrupole_coupling_size_MHz": 121, "highest_NQR_line_MHz": 36.1}, "Al1": {"Vzz_1e21_V_per_m2": 0.45, "asymmetry": 0.32, "Vzz_axis": "at right angles to c", "isotope": "27Al", "quadrupole_coupling_size_MHz": 1.58, "highest_NQR_line_MHz": 0.464}, "Al2": {"Vzz_1e21_V_per_m2": 1.61, "asymmetry": 0.42, "Vzz_axis": "at right angles to c", "isotope": "27Al", "quadrupole_coupling_size_MHz": 5.69, "highest_NQR_line_MHz": 1.65}, "Al3": {"Vzz_1e21_V_per_m2": -1.52, "asymmetry": 0.57, "Vzz_axis": "at right angles to c (towards a neighbouring Al)", "isotope": "27Al", "quadrupole_coupling_size_MHz": 5.39, "highest_NQR_line_MHz": 1.53}, "Al4": {"Vzz_1e21_V_per_m2": -1.48, "asymmetry": 0.57, "Vzz_axis": "along c", "isotope": "27Al", "quadrupole_coupling_size_MHz": 5.25, "highest_NQR_line_MHz": 1.49}}}, "ground_state": {"method": "r²SCAN", "program": "our DFT code", "energy_above_hull_meV_per_atom": 31, "magnetic_order": "none"}, "notes_on_the_results": {"notes": ["In 10²¹ V/m², Vzz comes out as −1.32 (asymmetry 0.00) at Pd1. That isn't given as a value, since it changes much with the k-points.", "At Al1, a coarser mesh of k-points changes the gradient by 9%.", "By Löwdin's projections, Al2's p orbital along the axis of Vzz holds 0.72 electrons, and the two across it 0.79 each on average; Al3's p orbital along the axis of Vzz holds 0.86 electrons, and the two across it 0.76 each on average; Al4's p orbital along the axis of Vzz holds 0.78 electrons, and the two across it 0.69 each on average. These counts move charge from anions to cations, so they compare only between sites with like neighbours, and to about 0.03 electron. In our tests an imbalance of under 0.2 electron followed the gradient poorly.", "The gradient at Pd2 and Pd3 is what is left of large parts that cancel. In our repeats of gradients over 0.3 × 10²¹ V/m² that passed our other checks, our DFT code's and VASP's sizes differed by over a quarter at 3 of 36 sites of Pd and 12 of 55 of Pt.", "At Y1, Y2, Pd2 and Pd3, a coarser mesh of k-points may change the gradient by up to a quarter, or by 0.04 × 10²¹ V/m² where it is small."]}, "run_times": {"this_property": ["Our DFT code, r²SCAN single point with electric field gradients, 2 runs (21 atoms): 15 s (300 k-points) and 26 s (735 k-points) on 16 vCPUs (AMD EPYC).", "Our DFT code, r²SCAN single point (21 atoms, 300 k-points): 16 s on 16 vCPUs (AMD EPYC).", "Together these used 15 vCPU-minutes."]}}